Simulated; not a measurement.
{"formula": "CaLu2", "space_group": "Fd-3m", "property": "Bader charges", "method": {"name": "r²SCAN, with Bader's analysis of an all-electron density by linearised augmented plane waves (LAPW), on the structure that was relaxed by PAW", "program": "The DFT code, after a first analysis in the DFT code", "known_error": "LAPW is used since a first analysis by PAW showed a very flat density between the atoms. There a small change of the density can create, remove or multiply the electrons outside the atoms, and the DFT code warns that even a small error or strain can change an atom's charge by over 1 e. We give no figure for LAPW's own error, and these values are for one functional, one volume and one k-mesh, and for its default basis. A larger basis can still change or remove a faint maximum."}, "notes": ["A Bader charge is not an oxidation state: in a salt it's usually smaller, and in an alloy it also counts how the atoms share the space.", "Our own script averages the atoms' charges, and gives any maximum of the density on a bond between two like atoms of a non-metal or metalloid to those atoms.", "Electrons between the atoms, as in an electride, count as an atom's unless the density has a maximum there."], "caution": "The crystal's structure or ground state is in some doubt; see the notes after the results.", "structure": {"origin_choice": 2, "cell": {"a": 9.404}, "sites": [["Ca", "8a", 0.125, 0.125, 0.125], ["Lu", "16d", 0.5, 0.5, 0.5]], "relaxed_in": "r²SCAN", "starting_structure": "a calculated one from the Open Quantum Materials Database"}, "values": {"mean_charges_e": {"Ca": 1.31, "Lu": -0.64}, "mean_basin_volumes_Å3": {"Ca": 17.8, "Lu": 43.0}, "electrons_outside_the_atoms_per_formula_unit": 0.03}, "ground_state": {"method": "r²SCAN", "program": "dft", "energy_above_hull_meV_per_atom": 238, "magnetic_order": "ferromagnetic"}, "notes_on_the_results": {"notes": ["The density has maxima away from the nuclei, whose 0.03 electrons per formula unit belong to no atom.", "Those maxima are faint: on the way to a nearby nucleus the density falls by at most 0.037%. The charges of a formula unit's atoms add up to the electrons outside the atoms, and so depend on them too.", "A run by PAW on the same build, with a cutoff of 700 eV, has 0.03 electrons per formula unit outside the atoms, and the same charges within 0.01 e.", "The LAPW run was spin-polarised, and its cell of 6 atoms ended with an absolute magnetisation of 1.63 μB, for the first analysis's 1.62. Its warning lost_moment compares with the moments that it began with.", "The remaining notes are on the crystal's structure and ground state.", "DFT often gives a metal weak moments that the real one lacks, so this one's may not be real."]}, "run_times": {"this_property": ["r²SCAN single point with Bader charges (6 atoms, 432 k-points, spin-polarised): 33 s on 4 vCPUs (AMD EPYC).", "r²SCAN all-electron LAPW single point with Bader charges (6 atoms, 432 k-points, spin-polarised): 3.0 min on 4 vCPUs (Intel Xeon).", "r²SCAN single point with Bader charges (6 atoms, 432 k-points, spin-polarised, 700 eV cutoff): 53 s on 4 vCPUs (Intel Xeon).", "Together these used 18 vCPU-minutes."]}}